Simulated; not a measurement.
{"formula": "CoNSe", "space_group": "C2/m", "property": "altermagnetism and spin splitting", "method": {"name": "r²SCAN+rVV10", "program": "dft", "known_error": "Its classing of a given order agreed with a second analysis for all 137 antiferromagnets in our tests, so it is as sure as the calculated order and structure."}, "notes": ["In the calculated order, spins are parallel out to 2.52 Å, and opposed in all of the Co–Co pairs at 2.67 Å and in half at 2.70 Å. The real crystal's pattern can be another.", "The remaining notes are on the crystal's structure and ground state.", "r²SCAN+rVV10 can give a metal moments that are too large, or that the real one lacks, and can choose the wrong order.", "r²SCAN puts the magnetic metals Cr, Fe and Co too low in energy beside many of their compounds, so this crystal's energy above the hull may be too high."], "caution": "The crystal's structure or ground state is in some doubt; see the notes after the results.", "structure": {"cell": {"a": 5.39, "b": 5.195, "c": 8.687, "beta": 104.33}, "sites": [["Co", "4g", 0, 0.257, 0], ["N", "4i", 0.0994, 0, 0.5353], ["Se", "4i", 0.3053, 0, 0.1705]], "relaxed_in": "r²SCAN+rVV10", "starting_structure": "a calculated one from the Alexandria database"}, "values": {"is_altermagnet": false, "largest_spin_moment_within_a_sphere_μB": 1.82}, "ground_state": {"method": "r²SCAN+rVV10", "program": "dft", "energy_above_hull_meV_per_atom": 97, "magnetic_order": "antiferromagnetic"}, "notes_on_the_results": {"notes": ["It isn't an altermagnet, since a translation takes one spin's atoms to the other's, which makes the two spins' bands the same at every k-point. None of the orders that were searched is one.", "The remaining notes are on the crystal's structure and ground state.", "A non-collinear magnetic order, of which none was calculated, is likely to be lower.", "In its magnetic order, a distortion shifts atoms by up to 0.01 Å, which is averaged out in the structure that is given."]}}